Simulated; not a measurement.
{"formula": "Rb2Tl2PbCl6", "space_group": "C2/m", "property": "effective masses", "method": {"name": "r²SCAN+rVV10 without spin–orbit coupling or phonons, as the bare bands' conductivity masses, averaged over each edge's carriers at 300 K", "program": "The DFT code and BoltzTraP2 26.3.1", "known_error": "Without spin–orbit coupling, masses in compounds of Tl, Pb, Bi, Po or At can be far off, and in our tests on two lead chalcogenides were about four times the measured ones or more."}, "notes": ["A carrier's mass is the harmonic mean over directions.", "The distance to the next band is the least at one k-point, among the states within 0.1 eV of the edge.", "Spin–orbit coupling on its heavy atoms can change the masses markedly.", "Coordinates of k are in the reciprocal axes of the conventional cell.", "The remaining notes are on the crystal's structure and ground state.", "Without spin–orbit coupling, the gap in r²SCAN+rVV10 of a halide of Tl or Pb is typically about 10% too narrow.", "With spin–orbit coupling a gap in r²SCAN+rVV10 is usually too narrow, so it needn't be nearer the real one than the gap without."], "structure": {"cell": {"a": 8.197, "b": 13.264, "c": 7.435, "beta": 110}, "sites": [["Rb", "4g", 0, 0.3446, 0], ["Tl", "4h", 0, 0.1809, 0.5], ["Pb", "2a", 0, 0, 0], ["Cl", "4i", 0.2035, 0, 0.7485], ["Cl", "8j", 0.2243, 0.1563, 0.2286]], "relaxed_in": "r²SCAN+rVV10", "starting_structure": "a calculated one from the Alexandria database"}, "values": {"electron_mass_mₑ": 0.66, "electron_masses_by_direction_mₑ": {"along b": 0.48, "at 8° from the normal to the ab plane": 0.5, "at 8° from a": 2.2}, "electron_density_of_states_mass_mₑ": 0.81, "effective_density_of_conduction_states_at_300_K_per_cm3": 1.8e+19, "conduction_bottom_at": "zone-boundary point k = (0, 1, 0)", "distance_to_the_next_conduction_band_eV": 0.57, "hole_mass_mₑ": 1.7, "hole_masses_by_direction_mₑ": {"along [101]": 0.7, "along b": 3.7, "at 6° from [10−1]": 16}, "hole_density_of_states_mass_mₑ": 4.5, "effective_density_of_valence_states_at_300_K_per_cm3": 2.4e+20, "valence_top_at": "near k = (0, 0.4, 0)", "distance_to_the_next_valence_band_eV": 0.39}, "ground_state": {"method": "r²SCAN+rVV10", "program": "dft", "energy_above_hull_meV_per_atom": 58, "magnetic_order": "none"}, "run_times": {"this_property": ["r²SCAN+rVV10 single point with band energies, 5 runs (11 atoms, 3×3×3 k-mesh): from 7 s (bands at 48 k-points) to 28 s (bands at 320 k-points) on 16 vCPUs (Intel Xeon), summing to 1.7 min.", "r²SCAN+rVV10 single point with band energies, 2 runs (11 atoms, 3×3×3 k-mesh): 9 s (bands at 1 k-point) and 11 s (bands at 13 k-points) on 4 vCPUs (Intel Xeon).", "BoltzTraP2, band interpolation and Boltzmann transport (11 atoms, 4 bands, 571 irreducible k-points): 14 s on 4 vCPUs (AMD EPYC).", "Together these used 30 vCPU-minutes."]}}